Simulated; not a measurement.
{"formula": "La4TcCl5", "space_group": "C2/m", "property": "electric field gradients and quadrupole couplings", "method": {"name": "r²SCAN+rVV10", "program": "dft", "known_error": "In our tests on 74 crystals, none a known magnet or with a U, 83 quadrupole couplings lay typically 10% from the measured ones, but small ones can be far off, and in four salts with nearly degenerate d orbitals Fe's Mössbauer splittings were mostly 1.6 to 3 times too large."}, "notes": ["The gradients are for atoms at rest. Vzz is the tensor's principal value of largest size. A coupling is the size of eQVzz/h, for the isotope's tabulated quadrupole moment Q (Stone, IAEA, INDC(NDS)-0833, 2021). A site's number counts its element's sites in the structure's order.", "The gradients are those of the magnetic state, whose order, uneven filling of the orbitals or slight distortion can give a site a gradient or an asymmetry that the structure's symmetry forbids. Where it makes a site's atoms differ, the largest is given. An NQR line leaves out the hyperfine field of that order, which would split it.", "The remaining notes are on the crystal's structure and ground state.", "Without a U, r²SCAN+rVV10 can turn an insulating oxide or halide with moments into a metal.", "r²SCAN+rVV10 can give a metal moments that are too large, or that the real one lacks, and can choose the wrong order."], "caution": "Some of these results are doubtful; see the notes after them.", "structure": {"cell": {"a": 17.89, "b": 4.207, "c": 8.725, "beta": 114.32}, "sites": [["La", "4i", 0.1542, 0, 0.0676], ["La", "4i", 0.4688, 0, 0.7309], ["Tc", "2a", 0, 0, 0], ["Cl", "2c", 0, 0, 0.5], ["Cl", "4i", 0.3477, 0, 0.1738], ["Cl", "4i", 0.2985, 0, 0.6783]], "relaxed_in": "r²SCAN+rVV10", "starting_structure": "a calculated one from the Alexandria database"}, "values": {"sites": {"La1": {"Vzz_1e21_V_per_m2": 9.48, "asymmetry": 0.23, "isotope": "139La", "quadrupole_coupling_size_MHz": 47.2, "highest_NQR_line_MHz": 10.1}, "La2": {"Vzz_1e21_V_per_m2": 8.95, "asymmetry": 0.09, "isotope": "139La", "quadrupole_coupling_size_MHz": 44.6, "highest_NQR_line_MHz": 9.55}, "Tc": {"Vzz_1e21_V_per_m2": 22.2, "asymmetry": 0.96, "isotope": "99Tc", "quadrupole_coupling_size_MHz": 69.2, "highest_NQR_line_MHz": 10.6}, "Cl1": {"Vzz_1e21_V_per_m2": -4.54, "asymmetry": 0.44, "Vzz_axis": "at 85° to its shortest bond (to La)", "isotope": "35Cl", "quadrupole_coupling_size_MHz": 8.97, "highest_NQR_line_MHz": 4.63}, "Cl2": {"Vzz_1e21_V_per_m2": 1.08, "asymmetry": 0.83, "Vzz_axis": "towards a neighbouring La", "isotope": "35Cl", "quadrupole_coupling_size_MHz": 2.13, "highest_NQR_line_MHz": 1.18}, "Cl3": {"Vzz_1e21_V_per_m2": -1.16, "asymmetry": 0.34, "Vzz_axis": "at 21° to its shortest bond (to La)", "isotope": "35Cl", "quadrupole_coupling_size_MHz": 2.29, "highest_NQR_line_MHz": 1.16}}}, "ground_state": {"method": "r²SCAN+rVV10", "program": "dft", "energy_above_hull_meV_per_atom": 34, "magnetic_order": "ferromagnetic", "kind_of_order_is_decided_in_this_method": false}, "notes_on_the_results": {"notes": ["By Löwdin's projections, Cl1's p orbital along the axis of Vzz holds 1.90 electrons, and the two across it 1.79 each on average; Cl2's p orbital along the axis of Vzz holds 1.79 electrons, and the two across it 1.82 each on average; Cl3's p orbital along the axis of Vzz holds 1.82 electrons, and the two across it 1.80 each on average. These counts move charge from anions to cations, so they compare only between sites with like neighbours, and to about 0.03 electron. In our tests an imbalance of under 0.2 electron followed the gradient poorly.", "At La1, La2 and Tc, a coarser mesh of k-points may change the gradient by up to a quarter, or by 0.04 × 10²¹ V/m² where it is small.", "Where the asymmetry is near 1, Vzz's sign and axis say little.", "The remaining notes are on the crystal's structure and ground state.", "The crystal's relaxation moved far from the starting structure.", "The magnetic order is undecided, since the lowest states are too close to rank with confidence."]}, "run_times": {"this_property": ["r²SCAN+rVV10 single point with electric field gradients, 2 runs (10 atoms, spin-polarised): 2.6 min (640 k-points) and 6.4 min (1,470 k-points) on 16 vCPUs (Intel Xeon).", "r²SCAN+rVV10 single point (10 atoms, 405 k-points, spin-polarised): 1.9 min on 16 vCPUs (Intel Xeon).", "Together these used 2.9 vCPU-hours."]}}